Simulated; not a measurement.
{"formula": "CsAcSiSe4", "space_group": "P2_1/m", "property": "relaxed structure and formation energy", "method": {"name": "r²SCAN+rVV10", "program": "dft", "known_error": "On compounds with a large volume per atom in our tests, it missed measured formation enthalpies by 0.06 eV per atom and volumes by 1.7% on average."}, "notes": ["A learned potential took the relaxation's first steps, and DFT finished it. No distortion of lower symmetry was looked for, except any that an order of spins or orbitals brings, so the crystal may be unstable against one.", "The values with spin–orbit coupling rest on a further run, with no atom moved. All the others leave it out.", "The hull is built from a list of measured and predicted phases of these elements, in the same method. Most of those were relaxed by a learned potential and then loosely by DFT, which in a few left the potential's cell as it was.", "A label such as Se1 counts that element's sites, in the structure's order.", "The formation energy is relative to bcc Cs, fcc Ac, diamond Si and trigonal Se.", "Actinium has no stable isotope, so this crystal is radioactive.", "The gap in r²SCAN+rVV10 is typically 20 to 30% too narrow, by our tests."], "structure": {"cell": {"a": 6.822, "b": 7.088, "c": 9.849, "beta": 109.62}, "sites": [["Cs", "2e", 0.2162, 0.25, 0.4291], ["Ac", "2e", 0.269, 0.25, 0.9542], ["Si", "2e", 0.6916, 0.25, 0.8121], ["Se", "2e", 0.877, 0.25, 0.0539], ["Se", "2e", 0.8882, 0.25, 0.6698], ["Se", "4f", 0.4776, 0.5049, 0.7729]], "relaxed_in": "r²SCAN+rVV10", "before_relaxation": {"source": "a calculated one from the Alexandria database", "space_group": "P2_1/m", "cell": {"a": 7.019, "b": 7.139, "c": 10.042, "beta": 108}, "sites": [["Cs", "2e", 0.2293, 0.25, 0.4343], ["Ac", "2e", 0.2652, 0.25, 0.9523], ["Si", "2e", 0.7027, 0.25, 0.8224], ["Se", "2e", 0.884, 0.25, 0.0567], ["Se", "2e", 0.8974, 0.25, 0.679], ["Se", "4f", 0.491, 0.5036, 0.7841]]}}, "values": {"formation_energy_eV_per_atom": -1.56, "energy_above_hull_meV_per_atom": 0, "cohesive_energy_eV_per_atom": 4.45, "band_gap_eV": 2.8, "gap_is_direct": false, "least_direct_gap_eV": 2.83, "density_g_per_cm3": 5.21, "volume_Å3_per_atom": 32.04, "magnetic_order": "none", "formation_energy_with_spin_orbit_eV_per_atom": -1.556, "band_gap_with_spin_orbit_eV": 2.74, "least_direct_gap_with_spin_orbit_eV": 2.81, "dimensions_of_bonding": 3, "is_polar": false, "nearest_neighbours_Å": {"Si–Se": 2.24, "Ac–Se": 3.12, "Cs–Se": 3.64}, "neighbours": {"Cs": "9 Se (8 at 3.64 to 3.77 and 1 at 4.40 Å) and 1 Si at 4.07 Å [2 more Se at 4.80 Å]", "Ac": "8 Se (6 at 3.12 to 3.19 and 2 at 3.68 Å) and 1 Si at 3.60 Å [1 more Se at 3.93 Å]", "Si": "4 Se (1 at 2.24, 2 at 2.27 and 1 at 2.29 Å) [SiSe₄ tetrahedron, angles 105 to 114°]", "Se1": "1 Si at 2.29 Å, 3 Ac (1 at 3.14 and 2 at 3.68 Å) and 1 Cs at 3.64 Å", "Se2": "1 Si at 2.24 Å, 1 Ac at 3.12 Å and 4 Cs (2 at 3.68, 1 at 3.77 and 1 at 4.40 Å)", "Se3": "1 Si at 2.27 Å, 2 Ac at 3.18 and 3.19 Å and 2 Cs at 3.72 and 3.76 Å"}, "lowest_mixture_of_other_formulas": [{"formula": "Cs2Si2Se5", "space_group": "C2/c", "share_of_atoms": 0.643, "formation_energy_eV_per_atom": -1.002, "structure_is_from": "the Materials Project"}, {"formula": "Ac2Se3", "space_group": "Pnma", "share_of_atoms": 0.357, "formation_energy_eV_per_atom": -2.384, "structure_is_by_analogy": true}], "energy_above_that_mixture_meV_per_atom": -64}, "notes_on_the_results": {"notes": ["Through its 8 Se, Ac shares edges with 4 Ac and 4 Si, and corners with 2 Ac. Through its 4 Se, Si shares edges with 4 Ac. That count leaves out Cs.", "Another structure of this formula, one built by analogy with a form of CsCeSiSe₄, in space group P2_12_12_1, is level with the crystal, and has nearly the same volume.", "No moments survive from a start with parallel spins.", "The band gap is indirect, from Γ to the zone-boundary point k = (0.5, 0, 0). The least direct gap lies at the zone-boundary point k = (0.5, 0, 0). Here k is in the reciprocal axes of the conventional cell."]}, "run_times": {"relaxation_and_ground_state": ["The learned potential PET-MAD, first guess at the structure, which DFT may not use (14 atoms): 11 s on 4 vCPUs (AMD EPYC).", "r²SCAN+rVV10 single point, 2 runs (14 atoms): 22 s (18 k-points) and 69 s (24 k-points, spin-polarised) on 4 vCPUs (AMD EPYC).", "r²SCAN+rVV10 single point (14 atoms, 90 k-points): 25 s on 16 vCPUs (Intel Xeon).", "r²SCAN+rVV10 relaxation (14 atoms, 24 k-points, 7 steps): 42 s on 16 vCPUs (AMD EPYC).", "r²SCAN+rVV10 single point with band energies, 3 runs (14 atoms, 24 k-points): from 11 s (bands at 22 k-points) to 29 s (bands at 27 k-points) on 16 vCPUs, summing to 67 s.", "r²SCAN+rVV10+SOC single point with band energies (14 atoms, 18 k-points, bands at 13 k-points): 2.2 min on 16 vCPUs (Intel Xeon).", "Together these used 78 vCPU-minutes."]}}